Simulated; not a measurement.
{"formula": "ZnF2", "space_group": "P4_2/mnm", "property": "the elastic constants, and the bulk, shear and Young's moduli, in a hybrid", "method": {"name": "small strains in a hybrid, starting from the crystal as relaxed in PBE0", "program": "dft", "run_in": "PBE0", "as_run": ["The DFT code strained the relaxed crystal in PBE0. Its stresses are corrected for a coarse k-mesh by runs of r²SCAN."], "in_general": "The crystal is strained slightly along each independent direction, in the hybrid that relaxed it and its own magnetic order. Each cell's atoms are relaxed on a coarse k-mesh, and r²SCAN's change of stress on a fine one corrects for that, except in a magnetic or correlated insulator, or where a strain nearly closes r²SCAN's gap. The moduli are Hill's means at 0 K. The DFT code relaxes the crystal and each strained cell's atoms, and gives the stresses. Our own scripts combine them and fit the constants."}, "notes": ["The DFT code strained the relaxed crystal in PBE0. Its stresses are corrected for a coarse k-mesh by runs of r²SCAN."], "structure": {"cell": {"a": 4.736, "c": 3.141}, "sites": [["Zn", "2a", 0, 0, 0], ["F", "4f", 0.304, 0.304, 0]], "relaxed_in": "PBE0", "starting_structure": "a measured one from the Crystallography Open Database"}, "values": {"bulk_modulus_in_GPa": 109, "shear_modulus_in_GPa": 39, "Young's_modulus_in_GPa": 104}, "notes_on_the_results": {"notes": ["Elastic constants in GPa (atoms relaxed under strains of about 1%, x along a and y in the plane of a and b): C₁₁ = 127, C₁₂ = 92.8, C₁₃ = 89.7, C₃₃ = 201, C₄₄ = 37.5, C₆₆ = 81.9.", "A polycrystal, by Hill's mean: bulk modulus 109 GPa, shear modulus 38.8 GPa, Young's modulus 104 GPa, Poisson's ratio 0.34.", "Held at the hybrid's lattice and not its own, and with its atoms relaxed, r²SCAN gives a bulk modulus of 107 GPa and a shear modulus of 38.0 GPa."]}, "run_times": {"this_calculation": ["r²SCAN relaxation in a fixed cell for the elastic constants, 5 runs (6 atoms, 250 k-points): from 6 s (3 steps) to 15 s (5 steps) on 4 vCPUs (AMD EPYC), summing to 47 s.", "PBE0 relaxation in a fixed cell for the elastic constants, 4 runs (6 atoms, 54 k-points): from 8 s to 18 s (both of those: 1 step) on 16 vCPUs (AMD EPYC), summing to 45 s.", "r²SCAN single point for the elastic constants, 8 runs (6 atoms): from 2 s (54 k-points) to 3 s (250 k-points) on 4 vCPUs (AMD EPYC), summing to 20 s.", "Together these used 16 vCPU-minutes."]}}